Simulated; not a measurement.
{"formula": "Ti2RhGa", "space_group": "Cmmm", "property": "plasma frequency and Fermi velocity", "method": {"name": "r²SCAN", "program": "The DFT code and BoltzTraP2 26.3.1", "known_error": "In our tests on 28 metals, its plasma frequencies missed the measured ones by 13% in the median and were mostly too high, most of all in the magnets Fe and FeSn, at 1.7 and 2.6 times the measured."}, "notes": ["BoltzTraP2 interpolated the bands from 743 irreducible k-points. The sums over the Fermi surface are at 300 K, without spin–orbit coupling. The plasma frequency is Drude's, unscreened. All electrons are taken to have one mean free path λ, which isn't calculated. Correlations that make electrons heavier are left out.", "These are the figures of the magnetic order that is given, and can change much with that order.", "The remaining notes are on the crystal's structure and ground state.", "r²SCAN can give a metal moments that are too large, or that the real one lacks, and can choose the wrong order."], "values": {"plasma_frequency_eV": 4.46, "rms_fermi_velocity_1e5_m_per_s": 4.27, "resistivity_times_mean_free_path_1e-16_ohm_m2": 11.3, "lowest_plasma_frequency_eV": 3.54, "highest_plasma_frequency_eV": 5.23, "resistivity_times_mean_free_path_along_best_axis_1e-16_ohm_m2": 8.28, "resistivity_times_mean_free_path_along_worst_axis_1e-16_ohm_m2": 19.0}, "structure": {"cell": {"a": 5.547, "b": 7.581, "c": 2.875}, "sites": [["Ti", "4e", 0.25, 0.25, 0], ["Rh", "2c", 0.5, 0, 0.5], ["Ga", "2d", 0, 0, 0.5]], "relaxed_in": "r²SCAN", "starting_structure": "a calculated one from the Open Quantum Materials Database"}, "ground_state": {"method": "r²SCAN", "program": "dft", "energy_above_hull_meV_per_atom": 69, "magnetic_order": "antiferromagnetic"}, "notes_on_the_results": {"notes": ["The plasma frequency is 5.23 eV along a, 4.44 along b and 3.54 along c, with a root mean square of 4.46. On their own k-mesh, these sums have 0.63 states per eV and atom at the Fermi level.", "The resistivity times λ is 8.28 × 10⁻¹⁶ Ω m² along a, 10.7 along b and 19.0 along c, with a harmonic mean of 11.3."]}, "run_times": {"this_property": ["r²SCAN single point with band energies, 5 runs (8 atoms, 1,728 k-points, spin-polarised): from 19 s (bands at 120 k-points) to 52 s (bands at 320 k-points) on 16 vCPUs, summing to 2.5 min.", "BoltzTraP2, band interpolation and Boltzmann transport, 3 runs (8 atoms, 14 bands): from 5 s (120 irreducible k-points) to 10 s (743 irreducible k-points) on 4 vCPUs (Intel Xeon), summing to 22 s.", "Together these used 42 vCPU-minutes."]}}